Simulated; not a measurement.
{"formula": "Ni2Rh4Sn2B", "space_group": "I4/mmm", "property": "Mössbauer parameters", "of": {"nucleus": "119Sn"}, "method": {"name": "r²SCAN", "program": "dft", "known_error": "In our tests its isomer shifts missed 27 measured ones by 0.12 mm/s on average, and its splittings were typically a quarter off, and too large for tin(II)."}, "notes": ["The parameters are for atoms at rest. Velocities are for the γ ray of 23.87 keV. The splitting has the sign of eQVzz, for the excited level's tabulated quadrupole moment Q of −132 mb (Stone, IAEA, INDC(NDS)-0833, 2021).", "The hyperfine field rests on the calculated magnetic order, leaves out its orbital and dipolar parts, and isn't given as a value. At Sb in Pd₂MnSb it was 15% too large (Phys. Rev. C 13, OSTI 7362589).", "The isomer shift is against CaSnO₃ or SnO₂, from the density at the nucleus by a straight line that is fitted to the measured shifts of 27 sites. How well it ranks similar crystals hasn't been tested.", "Spin–orbit coupling is left out, which can move the gradients at and beside Sn. In our tests it moved some heavy elements' by next to nothing, and Bi's in Bi₂Se₃ by over half.", "The gradients are those of the magnetic state, whose order, uneven filling of the orbitals or slight distortion can give a site a gradient or an asymmetry that the structure's symmetry forbids."], "caution": "The crystal's structure or ground state is in some doubt; see the notes after the results.", "values": {"sites": {"Sn": {"isomer_shift_mm_per_s": 1.39, "quadrupole_splitting_mm_per_s": 0.3, "Vzz_1e21_V_per_m2": -3.68, "asymmetry": 0, "Vzz_axis": "along c", "contact_hyperfine_field_T": null}}}, "structure": {"cell": {"a": 5.669, "c": 7.611}, "sites": [["Ni", "4e", 0, 0, 0.2592], ["Rh", "8h", 0.2547, 0.2547, 0], ["Sn", "4d", 0, 0.5, 0.25], ["B", "2a", 0, 0, 0]], "relaxed_in": "r²SCAN", "starting_structure": "a calculated one from the Alexandria database"}, "ground_state": {"method": "r²SCAN", "program": "dft", "energy_above_hull_meV_per_atom": 9, "magnetic_order": "ferromagnetic", "kind_of_order_is_decided_in_this_method": false}, "notes_on_the_results": {"notes": ["At Sn the calculation gives a contact hyperfine field of −2.4 T, counted as positive along the crystal's net spin moment.", "By Löwdin's projections, Sn's valence shell holds 1.36 s and 2.64 p electrons, of which the p orbital along the axis of Vzz holds 0.86 electrons, and the two across it 0.89 each on average. These counts move charge from anions to cations, so they compare only between sites with like neighbours, and to about 0.03 electron. In our tests an imbalance of under 0.2 electron followed the gradient poorly. In a few test crystals an s electron was worth about +3.6 mm/s of shift, and a p electron −0.4.", "The remaining notes are on the crystal's structure and ground state.", "The magnetic order is undecided, since the lowest states are too close to rank with confidence. DFT often gives a metal weak moments that the real one lacks, so this one's may not be real."]}, "run_times": {"this_property": ["r²SCAN single point with electric field gradients, 2 runs (9 atoms, spin-polarised): 43 s (1,536 k-points) and 69 s (15×15×15 k-mesh) on 16 vCPUs (AMD EPYC).", "r²SCAN single point (9 atoms, 9×9×9 k-mesh, spin-polarised): 80 s on 4 vCPUs (AMD EPYC).", "Together these used 35 vCPU-minutes."]}}